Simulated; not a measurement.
{"series": "Ions by the loss of Cp from RuCp(CO)ₙ, in the gas", "what_changes": "the number of CO ligands, n", "about": "These values are gathered from the members' own records, and the series may have further members that aren't given here. A pair of members is compared in the methods that have both. The methods disagree on it if two put it in opposite orders, each by more than any stated margin, and it's otherwise too close to tell if one is within that margin. Signs are counted likewise. A percentage is null where the mean size is within the margin. Agreement between methods doesn't show that they're right.", "quantities": [{"quantity": "the threshold at 0 K of dissociative attachment, with the electron on what is lost, in eV", "methods_and_checks": ["A threshold is the least energy that an electron has to bring for the parts at rest, with no barrier or resonance calculated, and a negative one means that the step gives out energy. Single points in PySCF, in a triple-zeta basis with diffuse functions (quadruple zeta for CCSD(T)), on ωB97X-D3(BJ) structures, with a shared spin–orbit shift and, unless the value is vertical, zero-point energy. A member may never have been made. Each ion has the lowest form that any start reached. Other isomers weren't searched for, and may lie lower. Thresholds of attachment aren't checked against measurements."], "members": [{"member": "e⁻ + RuCp → Ru + Cp⁻", "note": "CCSD(T) is unsure, since its triples move it by 0.61 eV for this value. One determinant may give only part of the spin–orbit lowering of the free Ru, so thresholds that produce it may be too high.", "ωB97M-V": 1.54, "PBE0-D3(BJ)": 1.35, "r²SCAN-D4": 1.43, "B2GP-PLYP-D3(BJ)": 1.59, "CCSD(T)": 1.6}, {"member": "e⁻ + RuCp(CO) → Ru(CO) + Cp⁻", "ωB97M-V": 1.78, "PBE0-D3(BJ)": 1.74, "r²SCAN-D4": 1.81, "B2GP-PLYP-D3(BJ)": 1.9, "CCSD(T)": 2.02}, {"member": "e⁻ + RuCp(CO)2 → Ru(CO)2 + Cp⁻", "ωB97M-V": 2.38, "PBE0-D3(BJ)": 2.33, "r²SCAN-D4": 2.35, "B2GP-PLYP-D3(BJ)": 2.33}], "agreement": {"margin": 0.05, "all methods": {"on_each_member's_sign": {"agree": 3, "disagree": 0}, "on_each_pair's_order": {"agree": 3, "disagree": 0}}, "PBE0-D3(BJ) against ωB97M-V": {"on_each_member's_sign": {"agree": 3, "disagree": 0}, "on_each_pair's_order": {"agree": 3, "disagree": 0}, "mean_difference": -0.0933, "mean_absolute_difference_as_percent_of_the_mean_size": 4.9, "mean_absolute_difference_in_changes_between_members_as_percent_of_their_mean_size": 17.9}, "r²SCAN-D4 against ωB97M-V": {"on_each_member's_sign": {"agree": 3, "disagree": 0}, "on_each_pair's_order": {"agree": 3, "disagree": 0}, "mean_difference": -0.0367, "mean_absolute_difference_as_percent_of_the_mean_size": 3.0, "mean_absolute_difference_in_changes_between_members_as_percent_of_their_mean_size": 16.7}, "B2GP-PLYP-D3(BJ) against ωB97M-V": {"on_each_member's_sign": {"agree": 3, "disagree": 0}, "on_each_pair's_order": {"agree": 3, "disagree": 0}, "mean_difference": 0.04, "mean_absolute_difference_as_percent_of_the_mean_size": 3.9, "mean_absolute_difference_in_changes_between_members_as_percent_of_their_mean_size": 20.2}, "CCSD(T) against ωB97M-V": {"on_each_member's_sign": {"agree": 2, "disagree": 0}, "on_each_pair's_order": {"agree": 1, "disagree": 0}, "mean_difference": 0.15, "mean_absolute_difference_as_percent_of_the_mean_size": 9.0, "mean_absolute_difference_in_changes_between_members_as_percent_of_their_mean_size": 75.0}}}, {"quantity": "the threshold at 0 K of dissociative ionisation, in eV", "methods_and_checks": ["A threshold is the least energy that an electron has to bring for the parts at rest, with no barrier or resonance calculated, and a negative one means that the step gives out energy. Single points in PySCF, in a triple-zeta basis with diffuse functions (quadruple zeta for CCSD(T)), on ωB97X-D3(BJ) structures, with a shared spin–orbit shift and, unless the value is vertical, zero-point energy. A member may never have been made. Each ion has the lowest form that any start reached. Other isomers weren't searched for, and may lie lower. The check that follows covers only the members that are marked as within it. On 16 measured thresholds of dissociative ionisation (of halomethanes, three hydrides and three carbonyls), ωB97M-V is off by a mean of 0.25 eV (2.1%), which passes the limit of 3% that was set beforehand, as do its trends."], "members": [{"member": "e⁻ + RuCp → Ru⁺ + Cp + 2 e⁻", "note": "ωB97M-V is 0.42 eV from CCSD(T) for this value, so the main value is unsure. CCSD(T) is unsure, since its triples move it by 0.87 eV for this value. Its own record has more doubts.", "ωB97M-V": 10.21, "PBE0-D3(BJ)": 10.39, "r²SCAN-D4": 10.63, "B2GP-PLYP-D3(BJ)": 10.58, "CCSD(T)": 10.62}, {"member": "e⁻ + RuCp(CO) → Ru(CO)⁺ + Cp + 2 e⁻", "note": "ωB97M-V is 0.40 eV from CCSD(T) for this value, so the main value is unsure. CCSD(T) is unsure, since its triples move it by 0.87 eV for this value.", "ωB97M-V": 10.96, "PBE0-D3(BJ)": 11.06, "r²SCAN-D4": 11.29, "B2GP-PLYP-D3(BJ)": 11.43, "CCSD(T)": 11.36}, {"member": "e⁻ + RuCp(CO)2 → Ru(CO)2⁺ + Cp + 2 e⁻", "ωB97M-V": 11.37, "PBE0-D3(BJ)": 11.51, "r²SCAN-D4": 11.63, "B2GP-PLYP-D3(BJ)": 11.98}], "agreement": {"margin": 0.05, "all methods": {"on_each_member's_sign": {"agree": 3, "disagree": 0}, "on_each_pair's_order": {"agree": 3, "disagree": 0}}, "PBE0-D3(BJ) against ωB97M-V": {"on_each_member's_sign": {"agree": 3, "disagree": 0}, "on_each_pair's_order": {"agree": 3, "disagree": 0}, "mean_difference": 0.14, "mean_absolute_difference_as_percent_of_the_mean_size": 1.3, "mean_absolute_difference_in_changes_between_members_as_percent_of_their_mean_size": 6.9}, "r²SCAN-D4 against ωB97M-V": {"on_each_member's_sign": {"agree": 3, "disagree": 0}, "on_each_pair's_order": {"agree": 3, "disagree": 0}, "mean_difference": 0.337, "mean_absolute_difference_as_percent_of_the_mean_size": 3.1, "mean_absolute_difference_in_changes_between_members_as_percent_of_their_mean_size": 13.8}, "B2GP-PLYP-D3(BJ) against ωB97M-V": {"on_each_member's_sign": {"agree": 3, "disagree": 0}, "on_each_pair's_order": {"agree": 3, "disagree": 0}, "mean_difference": 0.483, "mean_absolute_difference_as_percent_of_the_mean_size": 4.5, "mean_absolute_difference_in_changes_between_members_as_percent_of_their_mean_size": 20.7}, "CCSD(T) against ωB97M-V": {"on_each_member's_sign": {"agree": 2, "disagree": 0}, "on_each_pair's_order": {"agree": 1, "disagree": 0}, "mean_difference": 0.405, "mean_absolute_difference_as_percent_of_the_mean_size": 3.8, "mean_absolute_difference_in_changes_between_members_as_percent_of_their_mean_size": 1.3}}}, {"quantity": "the threshold at 0 K of dissociative attachment, with the electron on what remains, in eV", "methods_and_checks": ["A threshold is the least energy that an electron has to bring for the parts at rest, with no barrier or resonance calculated, and a negative one means that the step gives out energy. Single points in PySCF, in a triple-zeta basis with diffuse functions (quadruple zeta for CCSD(T)), on ωB97X-D3(BJ) structures, with a shared spin–orbit shift and, unless the value is vertical, zero-point energy. A member may never have been made. Each ion has the lowest form that any start reached. Other isomers weren't searched for, and may lie lower. Thresholds of attachment aren't checked against measurements."], "members": [{"member": "e⁻ + RuCp → Ru⁻ + Cp", "note": "One determinant may give only part of the spin–orbit lowering of the free Ru⁻, so thresholds that produce it may be too high.", "ωB97M-V": 2.38, "PBE0-D3(BJ)": 2.31, "r²SCAN-D4": 2.28, "B2GP-PLYP-D3(BJ)": 2.57, "CCSD(T)": 2.38}, {"member": "e⁻ + RuCp(CO) → Ru(CO)⁻ + Cp", "note": "In the reference determinant of CCSD(T), Ru(CO)⁻ is a mixture of spins (⟨S²⟩ is 1.14, against 0.75 for a pure doublet), which makes CCSD(T) and B2GP-PLYP-D3(BJ) less sure.", "ωB97M-V": 2.65, "PBE0-D3(BJ)": 2.44, "r²SCAN-D4": 2.3, "B2GP-PLYP-D3(BJ)": 2.67, "CCSD(T)": 2.5}, {"member": "e⁻ + RuCp(CO)2 → Ru(CO)2⁻ + Cp", "ωB97M-V": 2.98, "PBE0-D3(BJ)": 2.69, "r²SCAN-D4": 2.53, "B2GP-PLYP-D3(BJ)": 2.79}], "agreement": {"margin": 0.05, "all methods": {"on_each_member's_sign": {"agree": 3, "disagree": 0}, "on_each_pair's_order": {"agree": 2, "disagree": 0, "too_close_to_tell": 1}}, "PBE0-D3(BJ) against ωB97M-V": {"on_each_member's_sign": {"agree": 3, "disagree": 0}, "on_each_pair's_order": {"agree": 3, "disagree": 0}, "mean_difference": -0.19, "mean_absolute_difference_as_percent_of_the_mean_size": 7.1, "mean_absolute_difference_in_changes_between_members_as_percent_of_their_mean_size": 36.7}, "r²SCAN-D4 against ωB97M-V": {"on_each_member's_sign": {"agree": 3, "disagree": 0}, "on_each_pair's_order": {"agree": 2, "disagree": 0, "too_close_to_tell": 1}, "mean_difference": -0.3, "mean_absolute_difference_as_percent_of_the_mean_size": 11.2, "mean_absolute_difference_in_changes_between_members_as_percent_of_their_mean_size": 58.3}, "B2GP-PLYP-D3(BJ) against ωB97M-V": {"on_each_member's_sign": {"agree": 3, "disagree": 0}, "on_each_pair's_order": {"agree": 3, "disagree": 0}, "mean_difference": 0.00667, "mean_absolute_difference_as_percent_of_the_mean_size": 5.0, "mean_absolute_difference_in_changes_between_members_as_percent_of_their_mean_size": 63.3}, "CCSD(T) against ωB97M-V": {"on_each_member's_sign": {"agree": 2, "disagree": 0}, "on_each_pair's_order": {"agree": 1, "disagree": 0}, "mean_difference": -0.075, "mean_absolute_difference_as_percent_of_the_mean_size": 3.0, "mean_absolute_difference_in_changes_between_members_as_percent_of_their_mean_size": 55.6}}}]}